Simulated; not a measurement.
{"material": "amorphous Al₀.₇Si₀.₃O₁.₆₅ on Ge", "family": "amorphous insulators on silicon, germanium and other cubic channels", "design": {"channel": "Ge", "host": "Al", "guest": "Si", "share": 0.3, "nitrogen": 0}, "what": "band alignment of amorphous Al₀.₇Si₀.₃O₁.₆₅ and Ge(001), as the mean of 10 stacks", "method": "A stack is periodic, with two abrupt interfaces on Ge(001), and has no native oxide, interlayer or hydrogen. No fixed charge is added. The insulator has just enough extra anions to take the electrons of the faces' cut bonds. The insulator was melted and quenched between the faces by the learned potential PET-MAD, with every mass set to 25 u, under restraints that keep the channel whole, its back bonds free of anions, the anions apart and the film unpolarised. Then r²SCAN relaxed it for up to about eight steps at one k-point, with the channel's inner planes held, and lined up the two sides by the potentials at their atoms. The insulator's edges are medians over 6 cells of the glass alone, which PET-MAD quenched and r²SCAN relaxed. They are from PBE0 with 1/ε∞ of exact exchange, in one snapshot of PET-MAD's zero-point and 300 K vibrations. The channel's edges are HSE06's at r²SCAN's lattice, with the valence edge raised as spin–orbit coupling raises r²SCAN's. The code is our DFT code, but for the channel's lattice and spin–orbit shift and the glass's ε∞, which are VASP's. VASP is version 6.6.1, in our patched build r9 for the channel, and our patched build r10 for the permittivity. Stacks and cells of the glass are tested by their structures, with limits of our own, and those that fail are left out of the means. A stack fails if no chain of bonds leads through its insulator, if it holds a molecule of N₂, or if it partly crystallised. A cell of the glass fails for either of the last two reasons, and also counts as partly crystallised if neighbouring cations' bond-order vectors q₆ overlap by over 0.5 on average. One with a bond between two anions is also run in r²SCAN on 2×2×2 k-points, and fails unless it has a gap of at least 0.5 eV there. Any that fail several tests are counted under only one. The method's own check against measurements was made without these tests. PET-MAD gives forces in two ways, as the gradient of its energy and by a quicker direct prediction, which needn't agree with it. The glass alone was quenched with the gradient. The stacks, and the glasses in the method's own check against measurements, were quenched with the direct forces. On average, the middles of the stacks' films are 98% as dense as the glass. In 3 of the 10 stacks that count, the potential bends inside the channel as if that had lost electrons to the film. The optical permittivity is from r²SCAN in VASP.", "check_against_measurements": {"summary": "This method failed its check, against internal photoemission from one group on 12 channels and photoemission from seven groups on silicon. Between channels, a change in the insulator's conduction edge over the channel's valence edge was 0.68 eV off (root mean square), where 0.5 was allowed and predicting no change gives 0.70. A change of insulator was 0.69 eV off for electrons, against 0.64, and 0.87 for holes, against 0.92. Without silica, both were about twice as far off as predicting no change. Against internal photoemission, the conduction edges of insulators other than silica lay 0.5 eV too low on silicon, on average, and 0.5 eV too high on germanium. Barriers for holes were 0.7 eV too high on average, and Al₂O₃'s and HfO₂'s on silicon 0.9 to 2.3 eV too high. Nine of the alloy channels weren't compared, SiGe among them. The channel's gap, which the barrier for electrons subtracts, is unchecked, as are the density, the permittivity and the bonds.", "properties": {}}, "caveats": ["The potential feels no long-range field, and it sets where the ions near the interface end up, and so the interface's dipole. Melting eight pairs again in r²SCAN moved their mean barriers by up to 0.7 eV, and the standard errors leave that out.", "A stack has a gap if r²SCAN gives it over 0.3 eV at its one k-point. The others are averaged in, and the mean is unsound if they are the majority.", "By our own rule, a cell is partly crystallised if its cations' strongest Bragg peak is over half a perfect crystal's. Glassy ones have 0.15 to 0.4 of it, and some lie between.", "The hybrid's gaps of these glasses can miss those of real films by about 2 eV either way. Silica's is 9.9 eV against a measured 8.9 (Afanas'ev and Stesmans, 2000)."], "against_photoemission": "This very pair wasn't compared. In the check's Al₂O₃ on Ge, the insulator's conduction edge over the channel's valence edge is 0.58 eV above one group's measured value, and the barrier for holes is 0.48 eV above what follows from that group's gap of the insulator. This design may miss by another amount.", "percent_of_stacks_with_a_gap": 90.0, "channel_gap_ev": 0.618, "values": {"electron_barrier_ev": 3.604, "hole_barrier_ev": 3.624, "insulator_gap_ev": 7.846, "density_g_cm3": 2.523, "optical_permittivity": 2.377}, "standard_errors_of_sampling": {"electron_barrier_ev": 0.232, "hole_barrier_ev": 0.263, "insulator_gap_ev": 0.149, "density_g_cm3": 0.023, "optical_permittivity": 0.01}, "standard_deviation_between_stacks_ev": 0.712, "with_the_glass_edges_from": {"r2scan": {"electron_barrier_ev": 2.593, "hole_barrier_ev": 1.315}, "hse06": {"electron_barrier_ev": 2.836, "hole_barrier_ev": 2.166}, "dielectric_dependent_pbe0_at_rest": {"electron_barrier_ev": 3.747, "hole_barrier_ev": 3.728}}, "tests_of_the_structures": {"stacks": {"calculated": 10, "passed": 10}, "cells_of_the_glass": {"calculated": 6, "passed": 6}}, "definitions": "The barrier for holes is the channel's valence edge less the insulator's, and that for electrons is the insulator's conduction edge less the channel's. By our own rule, the glass's valence edge passes over one filled level for every 20 anions, which in oxides usually puts it 0.2 to 0.7 eV under the highest, and with nitrogen can put it further. Its conduction edge passes over up to as many empty levels that are spread over fewer than ten atoms.", "run_times": ["r²SCAN and HSE06 on the channel's crystal in our DFT code (8 atoms): 44 s on 16 vCPUs (Intel Xeon).", "melt and quench of the insulator on the channel with PET-MAD, 10 runs (255 atoms): 656 to 3,814 s each on 16 vCPUs (AMD EPYC, Intel Xeon).", "r²SCAN relaxation of the stack in our DFT code, 10 runs (255 atoms): 214 to 877 s each on 16 vCPUs (AMD EPYC, Intel Xeon).", "melt, quench and vibrations of the glass with PET-MAD, on its energy's gradient, 6 runs (122 atoms): 3,114 to 6,176 s each on 4 vCPUs (AMD EPYC, Intel Xeon).", "r²SCAN relaxation of the glass in our DFT code, 6 runs (122 atoms): 150 to 490 s each on 16 vCPUs (AMD EPYC, Intel Xeon).", "levels of the glass in our DFT code, once with HSE06 and twice with dielectric-dependent PBE0, 6 runs (122 atoms): 171 to 415 s each on 16 vCPUs (AMD EPYC, Intel Xeon)."]}